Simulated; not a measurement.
{"formula": "LaIrAl", "space_group": "Pnma", "property": "Bader charges", "method": {"name": "r²SCAN, with Bader's analysis of the density", "program": "our DFT code", "known_error": "In our tests on over 100 crystals, our DFT code's and VASP's mean charges of an element differed by 0.01 e in the median, and by about 0.3 e at most, in perchlorates, where our DFT code's match a calculation with all the electrons."}, "notes": ["A Bader charge is not an oxidation state: in a salt it's usually smaller, and in an alloy it also counts how the atoms share the space.", "Our own script averages the atoms' charges, and gives any maximum of the density on a bond between two like atoms of a non-metal or metalloid to those atoms.", "Electrons between the atoms, as in an electride, count as an atom's unless the density has a maximum there.", "The values leave out spin–orbit coupling."], "structure": {"cell": {"a": 7.647, "b": 4.705, "c": 6.988}, "sites": [["La", "4c", 0.0382, 0.25, 0.175], ["Ir", "4c", 0.3513, 0.25, 0.9283], ["Al", "4c", 0.1782, 0.25, 0.6135]], "relaxed_in": "r²SCAN", "starting_structure": "a calculated one from the Open Quantum Materials Database"}, "values": {"mean_charges_e": {"La": 1.33, "Ir": -2.77, "Al": 1.44}, "mean_basin_volumes_Å3": {"La": 21.4, "Ir": 31.7, "Al": 9.8}}, "ground_state": {"method": "r²SCAN", "program": "our DFT code", "energy_above_hull_meV_per_atom": 15, "magnetic_order": "none"}, "notes_on_the_results": {"notes": ["The remaining notes are on the crystal's structure and ground state.", "The crystal lies 15 meV per atom above another structure of this formula, one built by analogy with a form of CeIrAl, in space group Pnma too but with its atoms arranged differently."]}, "run_times": {"this_property": ["Our DFT code, r²SCAN single point with Bader charges (12 atoms, 350 k-points): 17 s on 16 vCPUs (AMD EPYC)."]}}